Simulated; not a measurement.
{"formula": "PbAlSbO6", "space_group": "P-31c", "property": "relaxed structure and formation energy", "method": {"name": "r²SCAN", "program": "dft", "known_error": "On oxides and halides in our tests, it missed measured formation enthalpies by 0.07 eV per atom and volumes by 1% on average. Its competing phases and elements may have used any of our builds. Put on one zero, their energies agreed within 0.13 meV per atom in nine of ten, but about one magnetic run in fifty ended in another state."}, "notes": ["A learned potential took the relaxation's first steps, and DFT finished it. No distortion of lower symmetry was looked for, except any that an order of spins or orbitals brings, so the crystal may be unstable against one.", "The values with spin–orbit coupling rest on a further run, with no atom moved. All the others leave it out. In our tests on four compounds of Pb, formation energies lay 0.12 eV per atom below measured enthalpies on average without the coupling, and 0.03 below with it.", "The hull is built from a list of measured and predicted phases of these elements, in the same method. Most of those were relaxed by a learned potential and then loosely by DFT, which in a few left the potential's cell as it was.", "Without spin–orbit coupling, which lowers free atoms of Tl, Pb, Bi and Po, the cohesive energy is too high.", "The formation energy is relative to fcc Pb, fcc Al, rhombohedral Sb and O₂ molecules.", "Our list of phases has no other structure of this formula, so none was compared."], "structure": {"cell": {"a": 5.077, "c": 9.149}, "sites": [["Pb", "2b", 0, 0, 0], ["Al", "2c", "1/3", "2/3", 0.25], ["Sb", "2d", "2/3", "1/3", 0.25], ["O", "12i", 0.0111, 0.3634, 0.1358]], "relaxed_in": "r²SCAN", "before_relaxation": {"source": "a calculated one from the Alexandria database", "space_group": "P-31c", "cell": {"a": 5.149, "c": 9.28}, "sites": [["Pb", "2b", 0, 0, 0], ["Al", "2c", "1/3", "2/3", 0.25], ["Sb", "2d", "2/3", "1/3", 0.25], ["O", "12i", 0.0122, 0.366, 0.136]]}}, "values": {"formation_energy_eV_per_atom": -1.847, "energy_above_hull_meV_per_atom": 17, "cohesive_energy_eV_per_atom": 4.74, "band_gap_eV": 0.93, "gap_is_direct": false, "least_direct_gap_eV": 1.02, "density_g_per_cm3": 7.35, "volume_Å3_per_atom": 11.35, "magnetic_order": "none", "formation_energy_with_spin_orbit_eV_per_atom": -1.812, "band_gap_with_spin_orbit_eV": 0.95, "least_direct_gap_with_spin_orbit_eV": 1.05, "dimensions_of_bonding": 3, "is_polar": false, "nearest_neighbours_Å": {"Al–O": 1.9, "Sb–O": 1.98, "Pb–O": 2.2}, "neighbours": {"Pb": "6 O at 2.20 Å [PbO₆ octahedron]", "Al": "6 O at 1.90 Å [AlO₆ octahedron, angles 84 to 93°]", "Sb": "6 O at 1.98 Å [SbO₆ octahedron, angles 80 to 95°]", "O": "1 Al at 1.90 Å, 1 Sb at 1.98 Å and 1 Pb at 2.20 Å"}, "shortest_distances_of_other_pairs_Å": {"Al–Sb": 2.93, "Pb–Al": 3.72, "Pb–Sb": 3.72}, "lowest_mixture_of_other_formulas": [{"formula": "AlSbO4", "space_group": "I4_1md", "share_of_atoms": 0.667, "formation_energy_eV_per_atom": -2.314, "structure_is_from": "OQMD"}, {"formula": "PbO2", "space_group": "P4_2/mnm", "share_of_atoms": 0.333, "formation_energy_eV_per_atom": -0.964, "structure_is_from": "the Materials Project"}], "energy_above_that_mixture_meV_per_atom": 17}, "notes_on_the_results": {"notes": ["Through its 6 O, Pb shares corners with 6 Al and 6 Sb. Through its 6 O, Al shares edges with 3 Sb, and corners with 6 Pb. Through its 6 O, Sb shares edges with 3 Al, and corners with 6 Pb.", "No moments survive from a start with parallel spins.", "The band gap is indirect, from a point near k = (0.53, −0.23, 0.33) to Γ. The least direct gap lies at Γ. Here k is in the reciprocal axes of the conventional cell.", "At its size, the gap in r²SCAN is typically 20 to 40% too narrow, by our tests, and can be under half the real one."]}, "run_times": {"relaxation_and_ground_state": ["The learned potential PET-MAD, first guess at the structure, which DFT may not use (18 atoms): 15 s on 4 vCPUs (AMD EPYC).", "r²SCAN single point, 3 runs (18 atoms): from 9 s (75 k-points) to 20 s (256 k-points) on 4 vCPUs (Intel Xeon), summing to 43 s.", "r²SCAN relaxation (18 atoms, 144 k-points, 6 steps): 9 s on 16 vCPUs (Intel Xeon).", "r²SCAN single point with band energies (18 atoms, 144 k-points, bands at 73 k-points): 9 s on 16 vCPUs (Intel Xeon).", "r²SCAN single point with band energies (18 atoms, 144 k-points, bands at 33 k-points): 21 s on 4 vCPUs (Intel Xeon).", "r²SCAN+SOC single point with band energies (18 atoms, 75 k-points, bands at 9 k-points): 9 s on 16 vCPUs (Intel Xeon).", "Together these used 12 vCPU-minutes."]}}